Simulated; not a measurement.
{"formula": "InGaSb2", "space_group": "P-4m2", "property": "a calculation that gave no result", "of": {"calculation": "an absorption spectrum with spin–orbit coupling", "settings": {"gap": "HSE06", "wavelength": 589, "thickness": 500}}, "method": {"name": "an absorption spectrum with spin–orbit coupling, for the crystal as relaxed in r²SCAN+rVV10", "program": "dft"}, "notes": ["The remaining notes are on the crystal's structure and ground state.", "The ground state's two gaps alone don't show whether spin–orbit coupling has inverted the bands."], "caution": "The crystal's structure or ground state is in some doubt; see the notes after the results.", "structure": {"cell": {"a": 4.455, "c": 6.346}, "sites": [["In", "1a", 0, 0, 0], ["Ga", "1c", 0.5, 0.5, 0.5], ["Sb", "2g", 0, 0.5, 0.2674]], "relaxed_in": "r²SCAN+rVV10", "starting_structure": "a calculated one from the Materials Project"}, "ground_state": {"method": "r²SCAN+rVV10", "program": "dft", "energy_above_hull_meV_per_atom": 17, "magnetic_order": "none"}, "notes_on_the_results": {"notes": ["With spin–orbit coupling r²SCAN's bands have no gap, against 0.10 eV without it, and a metal's spectrum with the coupling hasn't been set up here.", "The remaining notes are on the crystal's structure and ground state.", "Another structure of this formula, one from Alexandria in space group I-42d, lies 11 meV per atom below the crystal.", "In r²SCAN+rVV10, a gap as narrow as this crystal's is often half the real one, or less."]}, "run_times": {"this_calculation": ["r²SCAN single point, 2 runs (4 atoms): 4 s (72 k-points) and 17 s (1,694 k-points) on 4 vCPUs (Intel Xeon).", "r²SCAN single point with band energies, 3 runs (4 atoms, 384 k-points): from 9 s (bands at 13 k-points) to 13 s (bands at 186 k-points) on 4 vCPUs (Intel Xeon), summing to 31 s.", "r²SCAN+SOC single point with band energies (4 atoms, 216 k-points, with a search for the band edges over many further k-points): 26 s on 16 vCPUs (AMD EPYC).", "Together these used 10 vCPU-minutes."]}}